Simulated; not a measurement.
{"formula": "Nb5Pd", "space_group": "Cmmm", "property": "orbital make-up of the electronic states", "method": {"name": "r²SCAN, with Löwdin's projections of the states", "program": "our DFT code", "known_error": "In our tests on 61 crystals, our DFT code and VASP agreed within 0.05 eV on a centre and 1 point on a share nine times in ten, but another choice of orbitals often changes a share by 10 to 60% of itself, and typically moves a centre by 0.1 eV, or by 0.3 for an early metal's d and 0.7 for a metal's p."}, "notes": ["Our DFT code projects the states on free atoms' orbitals, made orthogonal by Löwdin's method, and our own script averages over energy, so counts and shares are approximate.", "A shell's centre is the mean energy of the middle 80% of its filled states, over all its element's atoms, and its marks are the means around their 10% and 90% points. Its count includes its share of the bonds, so a formally empty shell has one too.", "Energies are from the Fermi level, and states are counted down to −12 eV, or −17 for Nb 4d. A shell may have gaps between its marks, so its centre is a mean and needn't be a level. Weight in a distant band can pull a mark far out, and the centre too.", "Densities of states are of both spins, and are converged to about 5%, except beside narrow peaks and in dips. Those at the Fermi level are averaged over about 0.1 eV, so beside a steep edge they take in its tail.", "The rest of the states lies in shells that aren't named, such as most elements' outer s, or in no orbital, as between the atoms. Most metals' empty p shells aren't projected on, so their neighbours' counts and shares take in part of that weight."], "structure": {"cell": {"a": 4.658, "b": 13.516, "c": 3.319}, "sites": [["Nb", "2a", 0, 0, 0], ["Nb", "4i", 0, 0.3313, 0], ["Nb", "4j", 0, 0.1631, 0.5], ["Pd", "2c", 0.5, 0, 0.5]], "relaxed_in": "r²SCAN", "starting_structure": "a calculated one from the Alexandria database"}, "values": {"filled_shells": {"Nb 4d": {"electrons_per_atom": 4.2, "centre_eV": -1.9, "lower_mark_eV": -4.0, "upper_mark_eV": -0.4}, "Pd 4d": {"electrons_per_atom": 9.1, "centre_eV": -3.93, "lower_mark_eV": -4.7, "upper_mark_eV": -2.0}}, "states_at_the_fermi_level_per_eV_per_atom": 0.79, "mean_states_per_eV_per_atom_in_ranges_from_the_fermi_level": {"−1.5 to 0 eV": 1.17, "−0.3 to 0 eV": 0.98, "0 to 0.3 eV": 0.77, "0 to 1.5 eV": 0.79}, "shares_at_the_fermi_level_percent": {"Nb 4d": 80, "Pd 4d": 7, "the rest": 13}, "states_at_the_fermi_level_per_eV_per_atom_of_its_element": {"Nb 4d": 0.75, "Pd 4d": 0.31}}, "ground_state": {"method": "r²SCAN", "program": "our DFT code", "energy_above_hull_meV_per_atom": 35, "magnetic_order": "none"}, "notes_on_the_results": {"notes": ["Within 1.5 eV of the Fermi level the density of states, per eV and atom and averaged over about 0.1 eV, is highest (1.39) at −1.25 eV. Within 1.5 eV of the Fermi level it is lowest (0.60) at +1.15 eV."]}, "run_times": {"this_property": ["Our DFT code, r²SCAN single point with density of states (6 atoms, 704 k-points, 4,500-point k-mesh for the density of states): 17 s on 16 vCPUs (AMD EPYC)."]}}